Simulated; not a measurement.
{"formula": "BaSrPd2P2", "space_group": "P-3m1", "property": "orbital make-up of the electronic states", "method": {"name": "r²SCAN, with Löwdin's projections of the states", "program": "our DFT code", "known_error": "In our tests on 61 crystals, our DFT code and VASP agreed within 0.05 eV on a centre and 1 point on a share nine times in ten, but another choice of orbitals often changes a share by 10 to 60% of itself, and typically moves a centre by 0.1 eV, or by 0.3 for an early metal's d and 0.7 for a metal's p."}, "notes": ["Our DFT code projects the states on free atoms' orbitals, made orthogonal by Löwdin's method, and our own script averages over energy, so counts and shares are approximate.", "A shell's centre is the mean energy of the middle 80% of its filled states, over all its element's atoms, and its marks are the means around their 10% and 90% points. Its count includes its share of the bonds, so a formally empty shell has one too.", "Energies are from the Fermi level, and states are counted down to −12 eV, or −17 for Ba 5p and P 3p. A shell may have gaps between its marks, so its centre is a mean and needn't be a level. Weight in a distant band can pull a mark far out, and the centre too.", "Densities of states are of both spins, and are converged to about 5%, except beside narrow peaks and in dips. Those at the Fermi level are averaged over about 0.1 eV, so beside a steep edge they take in its tail.", "The rest of the states lies in shells that aren't named, such as most elements' outer s, or in no orbital, as between the atoms. Most metals' empty p shells aren't projected on, so their neighbours' counts and shares take in part of that weight.", "The empty d shells of Ba and Sr are projected on for the shares, and not for the counts.", "The d shells of Ba and Sr are wide enough to take in part of the neighbours' states, so their weight at the Fermi level can be too high.", "These states are calculated without spin–orbit coupling, which would split Ba 5p."], "structure": {"cell": {"a": 4.173, "c": 9.236}, "sites": [["Ba", "1a", 0, 0, 0], ["Sr", "1b", 0, 0, 0.5], ["Pd", "2d", "1/3", "2/3", 0.2605], ["P", "2d", "1/3", "2/3", 0.7396]], "relaxed_in": "r²SCAN", "starting_structure": "a calculated one from the Alexandria database"}, "values": {"filled_shells": {"Ba 5p": {"electrons_per_atom": 6.0, "centre_eV": -13.17, "lower_mark_eV": -13.5, "upper_mark_eV": -12.3}, "Pd 4d": {"electrons_per_atom": 9.4, "centre_eV": -2.96, "lower_mark_eV": -4.5, "upper_mark_eV": -1.2}, "P 3p": {"electrons_per_atom": 4.3, "centre_eV": -2.5, "lower_mark_eV": -4.6, "upper_mark_eV": -0.3}}, "states_at_the_fermi_level_per_eV_per_atom": 0.5, "mean_states_per_eV_per_atom_in_ranges_from_the_fermi_level": {"−1.5 to 0 eV": 0.76, "−0.3 to 0 eV": 0.96, "0 to 0.3 eV": 0.27, "0 to 1.5 eV": 0.25}, "shares_at_the_fermi_level_percent": {"P 3p": 49, "Pd 4d": 30, "Sr 4d": 7, "Ba 5d": 7, "the rest": 7}, "states_at_the_fermi_level_per_eV_per_atom_of_its_element": {"Ba 5d": 0.21, "Sr 4d": 0.23, "Pd 4d": 0.46, "P 3p": 0.73}}, "ground_state": {"method": "r²SCAN", "program": "our DFT code", "energy_above_hull_meV_per_atom": 18, "magnetic_order": "none"}, "notes_on_the_results": {"notes": ["Within 1.5 eV of the Fermi level the density of states, per eV and atom and averaged over about 0.1 eV, is highest (1.00) at −0.20 eV. It stays above half of that from −1.58 to +0.03 eV, which reaches beyond those 1.5 eV. Within 1.5 eV of the Fermi level it is lowest (0.18) at +0.90 eV."]}, "run_times": {"this_property": ["Our DFT code, r²SCAN single point with density of states, 2 runs (6 atoms, 400 k-points, 2,268-point k-mesh for the density of states): 9 to 11 s each on 16 vCPUs (AMD EPYC).", "Of these, the runs added for the analysis of the shells (methods run: r²SCAN) used 2.4 vCPU-minutes.", "Of these, the runs added for the analysis of the Fermi level (methods run: r²SCAN) used 2.9 vCPU-minutes.", "A calculation may also rest on runs that weren't added for it."]}}